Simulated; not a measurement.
{"what": "The passage of one Mo atom through monolayer 1H-WSe₂ with two neighbouring empty Se columns.", "series": ["Metals through monolayer 1H-WSe₂ with two neighbouring empty Se columns (the metal changes)", "Mo through openings in monolayer 1H-WSe₂ (the opening changes)"], "method": "Plane-wave PAW DFT in our DFT code, with a smooth cutoff about 450 eV, Gaussian smearing of 0.01 eV, a dipole correction and a search for lower electronic states at each minimum and top. Structures, and every value that names no other method, are from r²SCAN+rVV10 on Γ alone, at its own lattice constant. The values of HSE06+rVV10, rev-vdW-DF2, RPBE are single points at those structures, and not their own minima or saddles. HSE06's rVV10 has our DFT code's own fitted damping. RPBE has no dispersion. Each value under energies includes the change that r²SCAN+rVV10 gave on a Γ-centred 3×3 k-mesh. The periodic cell is neutral, with one guest, and the sheet free-standing, with no substrate, metal film or field. Energies are static, with no zero-point or thermal terms, and with collinear spin and no spin–orbit coupling.", "search": "The learned potential PET-MAD-S 1.6 proposed the structures: it dropped the atom on up to ten spots of each face (or of one, where they're alike) and put it at 16 random places in the sheet, all within 3.1 Å of the defect's middle, and relaxed 14 ways through, of which 2 had their minima relaxed in DFT. The minima and tops given here were then relaxed in r²SCAN+rVV10, with every atom free and the cell fixed, the tops by a climbing elastic band. The atom was also dropped into the widest channel, and straight over the potential's best landing, in r²SCAN+rVV10 itself. The path is the lowest over all those hops, which may be joined through copies by symmetry. Hops that looked far lower than the highest weren't climbed. No path was tried on which the atom stays behind in place of one of the sheet's, so a lower route may exist.", "lab_check": "The barriers are unchecked, as we found no measured one for a metal's passage through a known opening. Against related measurements, mostly on supported sheets or bulk crystals, r²SCAN+rVV10 missed two of our marks. Taking a top under the free atom's energy plus 0.3 eV as passable, it gave 4 of 5 reported outcomes (3 of them inferred with DFT's help), but not the only one that was blocked, Au at bilayer silica. For K on graphene it gave a binding 46% (0.46 eV) stronger, and a height just over 7% lower, than those on graphite, against marks of 25% and 7%. It met our marks on 6 bond lengths in graphene's holes (1.2% off on average; 4 are EXAFS fits of N-doped carbon powders) and on adatoms' sites and magnetism (5 of 6 right, but not Co's site).", "known_errors": "The search can miss a lower path or minimum. A second one, with other random starts and twice the effort, moved 5 of 58 random cases' barriers by over 0.1 eV: one down by 0.4 eV (53%), and four up by 8 to 14%. Another learned potential led DFT to a barrier over 0.1 eV lower in 2 of 27 (by 4 to 5%), and to such a deeper minimum in 1 of 28 (by 7% of its binding). Cells about twice as large moved 10 barriers by 0.05 eV on average (1.5% of their mean, but 45% of the smallest), and their binding energies by up to 7%, though the cases that depend most on the k-mesh weren't among them. In 4 cases VASP, on the same structures, differed by up to 0.02 eV in the barrier (at most 8%) and up to 0.13 eV in the binding energy (29% of that one).", "definitions": "A minimum counts if the guest has pulled none of the sheet's atoms from its place and lies within 3.9 Å of the defect's axis, or else only where no other was found. A landing is the lowest such one that an atom dropped from that side relaxed into, which can lie within the sheet, or at which the proposed paths stopped at over 2.2 Å from the middle on that side, if the way from there has the same top. A barrier is the path's top over that landing, so it leaves out the energy to get away again afterwards. The binding energy is the free atom's and the empty sheet's, less that of the deepest minimum that counts, which needn't lie on the path. A height is over the sheet's middle plane, as that lies about the atom. The solid metal is bcc Mo.", "empty_sheet": {"cell": "W27Se50", "unstrained_lattice_constant_A": 3.299, "faces_are_alike": true, "widest_straight_channel_radius_to_the_nuclei_A": 1.65, "cell_moment_muB": {"r²SCAN+rVV10": 0.0, "HSE06+rVV10": 0.0, "rev-vdW-DF2": 0.0, "RPBE": 0.0}, "highest_filled_and_lowest_empty_level_from_the_upper_vacuum_eV": {"r²SCAN+rVV10": [-5.37, -4.51], "HSE06+rVV10": [-5.61, -4.37]}, "about": "This is the lowest form that was found from starts near the plain cut. One whose atoms have hopped to other sites could be lower.", "largest_move_as_the_opening_relaxed_A": 0.38}, "free_atom_moment_muB": {"r²SCAN+rVV10": 6.0, "HSE06+rVV10": 6.0, "rev-vdW-DF2": 6.0, "RPBE": 6.0}, "outcome": "In r²SCAN+rVV10 the opening holds the atom 3.9 eV more tightly than the perfect sheet does, so getting away costs more than passing.", "energies": {"barrier_from_above_eV": {"r²SCAN+rVV10": 1.22, "HSE06+rVV10": 1.18, "rev-vdW-DF2": 1.17, "RPBE": 1.32}, "binding_energy_eV": {"r²SCAN+rVV10": 4.64, "HSE06+rVV10": 4.75, "rev-vdW-DF2": 5.31, "RPBE": 4.06}, "top_over_the_free_atom_eV": {"r²SCAN+rVV10": -3.42, "HSE06+rVV10": -3.57, "rev-vdW-DF2": -4.14, "RPBE": -2.74}, "deepest_minimum_over_the_solid_metal_eV": {"r²SCAN+rVV10": 1.36}, "top_over_the_solid_metal_eV": {"r²SCAN+rVV10": 2.57}, "deepest_minimum_over_an_adatom_on_the_perfect_sheet_eV": {"r²SCAN+rVV10": -3.91, "HSE06+rVV10": -3.99, "rev-vdW-DF2": -4.48, "RPBE": -3.81}, "top_over_an_adatom_on_the_perfect_sheet_eV": {"r²SCAN+rVV10": -2.69, "HSE06+rVV10": -2.81, "rev-vdW-DF2": -3.31, "RPBE": -2.49}}, "agreement": {"barrier_from_above": "The 4 functionals span 0.15 eV (12% of r²SCAN+rVV10's value), and agree on the sign.", "binding_energy": "The 4 functionals span 1.25 eV (27% of r²SCAN+rVV10's value), and agree on the sign.", "top_over_the_free_atom": "The 4 functionals span 1.40 eV (41% of r²SCAN+rVV10's value), and agree on the sign."}, "rates": {"about": "log₁₀ of the passages a second of an atom at the upper landing, by Arrhenius's law with an assumed, and not calculated, attempt frequency of 10¹³ per second. It leaves out getting away on the far side, and the atom's leaving by easier ways.", "at_100_C": {"r²SCAN+rVV10": -3.5, "HSE06+rVV10": -2.9, "rev-vdW-DF2": -2.8, "RPBE": -4.8, "spread_in_decades": 2.0}, "at_400_C": {"r²SCAN+rVV10": 3.9, "HSE06+rVV10": 4.2, "rev-vdW-DF2": 4.2, "RPBE": 3.1, "spread_in_decades": 1.1}}, "landing_from_above": {"height_A": 1.48, "nearest_neighbours_A": {"W": [2.46, 2.49, 2.49], "Se": [2.71, 2.83]}, "guest_hirshfeld_moment_muB": 0.0, "guest_bader_charge_e": 0.3, "sheet_bonds_opened": ["W–W from 2.80 to 3.33 Å"], "largest_move_of_a_sheet_atom_A": 0.48, "cell_moment_muB": {"r²SCAN+rVV10": 0.0, "HSE06+rVV10": 0.0, "rev-vdW-DF2": 0.0, "RPBE": 0.0}, "highest_filled_and_lowest_empty_level_from_the_upper_vacuum_eV": {"r²SCAN+rVV10": [-5.06, -4.27], "HSE06+rVV10": [-5.33, -4.14]}}, "top_of_the_path": {"height_A": 0.57, "nearest_neighbours_A": {"W": [2.35, 2.5, 2.51, 3.21], "Se": [2.69]}, "guest_hirshfeld_moment_muB": 0.0, "guest_bader_charge_e": 0.27, "sheet_bonds_opened": ["W–W from 2.80 to 4.19 Å"], "sheet_bonds_made": ["Se–W from 4.11 to 2.78 Å"], "largest_move_of_a_sheet_atom_A": 1.32, "cell_moment_muB": {"r²SCAN+rVV10": 0.0, "HSE06+rVV10": 0.0, "rev-vdW-DF2": 0.0, "RPBE": 0.0}, "highest_filled_and_lowest_empty_level_from_the_upper_vacuum_eV": {"r²SCAN+rVV10": [-5.18, -4.62], "HSE06+rVV10": [-5.42, -4.45]}, "energy_of_bending_the_sheet_alone_eV": 2.77}, "path": {"about": "From above to below, in r²SCAN+rVV10, without the finer mesh. Energies count from the landing from above, and the images' include the smearing's entropy.", "steps": [{"minimum_eV": 0.0, "height_A": 1.48, "nearest_neighbours_A": {"W": [2.46, 2.49, 2.49], "Se": [2.71, 2.83]}}, {"hop": "a copy of another by symmetry", "top_eV": 1.18, "images_height_A": [1.48, 1.37, 0.82, 0.81, 0.57, -0.0], "images_eV": [0.0, 0.16, 1.07, 1.08, 1.18, 0.67], "images_cell_moment_muB": [0, 0, 0, 0, 0, 0]}, {"minimum_eV": 0.67, "height_A": 0.0, "nearest_neighbours_A": {"W": [2.38, 2.44, 2.54, 3.1], "Se": [2.63, 2.63]}}, {"hop": "climbed", "top_eV": 1.18, "images_height_A": [0.0, -0.57, -0.81, -0.82, -1.37, -1.48], "images_eV": [0.67, 1.18, 1.08, 1.07, 0.16, 0.0], "images_cell_moment_muB": [0, 0, 0, 0, 0, 0]}, {"minimum_eV": 0.0, "height_A": -1.48, "nearest_neighbours_A": {"W": [2.46, 2.49, 2.49], "Se": [2.71, 2.83]}}], "crosses_this_far_from_the_axis_A": 1.2, "higher_paths_tops_eV": [1.22, 1.22]}, "structures": {"about": "Cartesian positions in Å, from r²SCAN+rVV10, of the guest and of 24 of the sheet's atoms about its way.", "cell": [[14.846, 8.572, 0.0], [-14.846, 8.572, 0.0], [0.0, 0.0, 17.0]], "empty": ["W 4.07 -3.30 0.00", "W 2.13 -0.62 0.00", "Se 3.93 -1.40 1.64", "Se 3.93 -1.40 -1.64", "Se -3.95 1.44 1.66", "Se -3.95 1.44 -1.66", "W -0.66 -0.38 0.00", "W -2.23 2.23 0.00", "Se -2.43 4.16 1.64", "W 0.53 2.15 0.00", "Se 2.18 1.26 1.67", "Se 2.18 1.26 -1.67", "Se 0.76 4.10 1.64", "Se 0.76 4.10 -1.64", "W 3.99 2.30 0.00", "W -2.34 -3.18 0.00", "Se -0.73 -4.14 1.66", "Se -0.73 -4.14 -1.66", "W 0.82 -3.04 0.00", "Se 2.39 -4.18 1.64", "Se 2.39 -4.18 -1.64", "W -3.93 -0.43 0.00", "Se -2.17 -1.25 1.72", "Se -2.17 -1.25 -1.72"], "landing_from_above": ["Mo 0.45 -1.39 1.48", "W 4.16 -3.38 -0.02", "W 2.36 -0.89 0.02", "Se 4.09 -1.49 1.68", "Se 4.07 -1.52 -1.73", "Se -4.02 1.50 1.64", "Se -4.00 1.50 -1.70", "W -0.83 0.06 -0.09", "W -2.33 2.40 -0.03", "Se -2.48 4.25 1.67", "W 0.38 2.38 0.01", "Se 1.84 1.06 1.71", "Se 1.99 1.15 -1.56", "Se 0.72 4.20 1.71", "Se 0.72 4.20 -1.69", "W 3.88 2.20 0.02", "W -2.30 -3.14 0.04", "Se -0.70 -4.11 1.72", "Se -0.69 -4.14 -1.63", "W 1.05 -3.31 0.01", "Se 2.56 -4.33 1.68", "Se 2.57 -4.31 -1.74", "W -3.97 -0.37 -0.03", "Se -2.23 -1.12 1.69", "Se -2.21 -1.22 -1.72"], "top_of_the_path": ["Mo -0.02 -1.15 0.64", "W 4.12 -3.35 0.00", "W 2.37 -0.71 -0.01", "Se 4.05 -1.45 1.67", "Se 4.05 -1.48 -1.71", "Se -3.80 1.44 1.61", "Se -3.94 1.40 -1.62", "W -1.64 0.49 0.16", "W -2.37 2.79 -0.10", "Se -2.46 4.44 1.70", "W 0.45 2.33 0.00", "Se 2.09 1.23 1.63", "Se 2.17 1.26 -1.60", "Se 0.72 4.18 1.64", "Se 0.75 4.16 -1.70", "W 3.97 2.27 0.00", "W -2.33 -3.31 0.08", "Se -0.68 -4.30 1.72", "Se -0.71 -4.22 -1.62", "W 0.98 -3.37 0.05", "Se 2.55 -4.31 1.73", "Se 2.52 -4.29 -1.70", "W -4.13 -0.61 0.05", "Se -2.39 -1.46 1.86", "Se -2.24 -1.30 -1.55"]}, "run_times": ["relaxation with r²SCAN+rVV10 in our DFT code (3 atoms): 8 s on 8 vCPUs (AMD EPYC).", "starting structures, relaxed by the learned potential PET-MAD-S 1.6 (77 atoms): 65 s on 4 vCPUs (AMD EPYC).", "r²SCAN+rVV10 relaxations in our DFT code, with searches for lower electronic states, 26 runs (77 to 78 atoms): 145 to 1,392 s each on 16 vCPUs (AMD EPYC, Intel Xeon).", "a search for resting places and paths, by the learned potential PET-MAD-S 1.6 (78 atoms): 1,830 s on 8 vCPUs (AMD EPYC).", "r²SCAN+rVV10 climbing elastic band in our DFT code, with a search for lower electronic states at its top, 3 runs (78 atoms): 647 to 1,172 s each on 16 vCPUs (AMD EPYC).", "single points in our DFT code, with searches for lower electronic states, by r²SCAN+rVV10, rev-vdW-DF2, RPBE, 4 runs (1 to 78 atoms): 29 to 1,345 s each on 16 vCPUs (AMD EPYC).", "HSE06+rVV10 single point in our DFT code, started from r²SCAN+rVV10's, with searches for lower electronic states, 4 runs (1 to 78 atoms): 16 to 67 s each on one H200.", "single points in our DFT code, with searches for lower electronic states, by r²SCAN+rVV10 (77 atoms): 269 s on 16 vCPUs (AMD EPYC).", "r²SCAN+rVV10 relaxation of the solid metal in our DFT code (1 atoms): 9 s on 8 vCPUs (AMD EPYC)."]}